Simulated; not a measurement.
{"series": "Guests on O's site in WO3 (P2_1/c)", "what_changes": "the guest", "about": "These values are gathered from the members' own records, and the series may have further members that aren't given here. A pair of members is compared in the methods that have both. The methods disagree on it if two put it in opposite orders, each by more than any stated margin, and it's otherwise too close to tell if one is within that margin. Signs are counted likewise. A percentage is null where the mean size is within the margin. Agreement between methods doesn't show that they're right.", "quantities": [{"quantity": "the donor level, at which it stops being positive, in eV below the conduction-band bottom", "methods_and_checks": ["Each member is one guest atom in a supercell at one k-point, corrected for the cell's size, and usually by a larger cell in r²SCAN, which in narrow gaps has four. With VASP its structures were searched for in PBEsol and relaxed in r²SCAN, with rVV10 where that is named. The hybrids HSE06 and DD-RSH-CAM, in our DFT code, start mainly from those and from each other's, and r²SCAN's levels are set against HSE06's band edges, so the three aren't independent. Spin–orbit coupling is left out. Where an element has several sites, members may be on different ones. A value that isn't settled is left out, and the members' own records have further doubts. On 104 measured levels r²SCAN was 14% of the gap off on average, which passed our mark. It missed on 3d metals on a site and in Ge. On 105 measured levels HSE06 was 13% of the gap off on average, which passed our mark. It missed on 3d metals on a site, on interstitials and in Ge. On 98 measured levels DD-RSH-CAM was 16% of the gap off on average, which passed our mark. It missed on 3d metals on a site, on interstitials, in Ge, on single acceptors, on interstitial hydrogen and on 3d metals. The tests of the method as it's run here weren't blind: the calculation, and our rules for which values count, were refined after results on those cases had been seen, though nothing was fitted to them. In earlier blind tests against measurement, all three passed our mark on hydrogen and missed it on single donors, and r²SCAN passed it on 3d metals and missed it on single acceptors. A level in the gap is never negative, so the tally of signs says nothing here."], "members": [{"member": "H", "note": "A hydrogen-like model gives it in r²SCAN. A spread carrier makes it less sure in HSE06 and DD-RSH-CAM.", "r²SCAN": 0.01, "HSE06": 0.33, "DD-RSH-CAM": 0.6}, {"member": "B", "note": "None is counted, though there may be one, in r²SCAN. It isn't settled in HSE06 and DD-RSH-CAM."}, {"member": "N", "note": "It is (+4/−1) in r²SCAN. It is (+5/−1) in HSE06 and DD-RSH-CAM. It rests on a trapped carrier's orbital in r²SCAN.", "r²SCAN": 1.23, "HSE06": 1.23}, {"member": "F", "note": "A hydrogen-like model gives it in r²SCAN. A spread carrier makes it less sure in HSE06 and DD-RSH-CAM.", "r²SCAN": 0.01, "HSE06": 0.25, "DD-RSH-CAM": 0.53}, {"member": "P", "note": "None is counted, though there may be one, in r²SCAN. It isn't settled in HSE06 and DD-RSH-CAM. At a charge of +2 the larger supercell gave no usable energy for its lowest state."}, {"member": "S", "note": "It is (+4/0) in r²SCAN. It isn't settled in HSE06 and DD-RSH-CAM.", "r²SCAN": 0.88}, {"member": "Cl", "note": "A hydrogen-like model gives it in r²SCAN and HSE06. A spread carrier makes it less sure in DD-RSH-CAM.", "r²SCAN": 0.01, "HSE06": 0.01, "DD-RSH-CAM": 0.2}, {"member": "As", "note": "None is counted, though there may be one, in r²SCAN. It isn't settled in HSE06 and DD-RSH-CAM."}, {"member": "Se", "note": "It is (+2/0) in r²SCAN. It isn't settled in HSE06 and DD-RSH-CAM.", "r²SCAN": 0.71}, {"member": "Br", "note": "A hydrogen-like model gives it in r²SCAN. It isn't settled in HSE06 and DD-RSH-CAM.", "r²SCAN": 0.01}]}, {"quantity": "formation energy from the elements at 0 K, with the Fermi level in mid-gap, in eV", "methods_and_checks": ["The guest comes from its element at 0 K, and any atom that it replaces returns to its own, so no compound limits their chemical potentials. The Fermi level is in the middle of HSE06's gap, and each method has its own lowest charge there. The elements have r²SCAN's structures and magnetic orders in each method, but for weak moments and moves worth under 0.05 eV, and any change that r²SCAN found in a larger supercell is added in each. Unless it's noted otherwise, the r²SCAN and rev-vdW-DF2 values are VASP's, shifted by our DFT code's difference from it on single points in r²SCAN. The HSE06 value comes from the same code and supercells as its levels, with no dispersion forces. The rev-vdW-DF2 value comes from single points in VASP on r²SCAN's structures and spins, at each charge within 0.5 eV of the lowest in r²SCAN. HSE06's and rev-vdW-DF2's formation energies haven't been checked against measurements."], "members": [{"member": "H", "r²SCAN": 2.32, "HSE06": 2.13, "rev-vdW-DF2": 2.28}, {"member": "B", "note": "The shift of VASP's values is 0.26 eV downwards.", "r²SCAN": -4.33, "HSE06": -4.69, "rev-vdW-DF2": -4.17}, {"member": "N", "note": "The charge in mid-gap is +4 in r²SCAN, +5 in HSE06. The shift of VASP's values is 0.27 eV downwards.", "r²SCAN": 2.87, "HSE06": 2.74}, {"member": "F", "r²SCAN": -2.25, "HSE06": -2.25, "rev-vdW-DF2": -2.07}, {"member": "Cl", "r²SCAN": 1.03, "HSE06": 1.17, "rev-vdW-DF2": 0.93}, {"member": "As", "r²SCAN": -1.22, "rev-vdW-DF2": -1.31}, {"member": "Br", "r²SCAN": 2.26, "rev-vdW-DF2": 2.2}], "agreement": {"margin": 0.1, "all methods": {"on_each_member's_sign": {"agree": 7, "disagree": 0}, "on_each_pair's_order": {"agree": 18, "disagree": 0, "too_close_to_tell": 1}}, "rev-vdW-DF2 against r²SCAN": {"on_each_member's_sign": {"agree": 6, "disagree": 0}, "on_each_pair's_order": {"agree": 14, "disagree": 0, "too_close_to_tell": 1}, "mean_difference": 0.00833, "mean_absolute_difference_as_percent_of_the_mean_size": 4.7, "mean_absolute_difference_in_changes_between_members_as_percent_of_their_mean_size": 4.4}, "HSE06 against r²SCAN": {"on_each_member's_sign": {"agree": 5, "disagree": 0}, "on_each_pair's_order": {"agree": 10, "disagree": 0}, "mean_difference": -0.108, "mean_absolute_difference_as_percent_of_the_mean_size": 6.4, "mean_absolute_difference_in_changes_between_members_as_percent_of_their_mean_size": 6.3}}}, {"quantity": "its charge with the Fermi level in mid-gap", "methods_and_checks": ["Each member is one guest atom in a supercell at one k-point, corrected for the cell's size, and usually by a larger cell in r²SCAN, which in narrow gaps has four. With VASP its structures were searched for in PBEsol and relaxed in r²SCAN, with rVV10 where that is named. The hybrids HSE06 and DD-RSH-CAM, in our DFT code, start mainly from those and from each other's, and r²SCAN's levels are set against HSE06's band edges, so the three aren't independent. Spin–orbit coupling is left out. Where an element has several sites, members may be on different ones. A value that isn't settled is left out, and the members' own records have further doubts. On 104 measured levels r²SCAN was 14% of the gap off on average, which passed our mark. It missed on 3d metals on a site and in Ge. On 105 measured levels HSE06 was 13% of the gap off on average, which passed our mark. It missed on 3d metals on a site, on interstitials and in Ge. On 98 measured levels DD-RSH-CAM was 16% of the gap off on average, which passed our mark. It missed on 3d metals on a site, on interstitials, in Ge, on single acceptors, on interstitial hydrogen and on 3d metals. The tests of the method as it's run here weren't blind: the calculation, and our rules for which values count, were refined after results on those cases had been seen, though nothing was fitted to them. In earlier blind tests against measurement, all three passed our mark on hydrogen and missed it on single donors, and r²SCAN passed it on 3d metals and missed it on single acceptors. In the tallies, a charge of 0 or two equal charges count as too close to tell."], "members": [{"member": "H", "r²SCAN": 1.0, "HSE06": 1.0, "DD-RSH-CAM": 1.0}, {"member": "B", "r²SCAN": 5.0, "HSE06": 5.0, "DD-RSH-CAM": 5.0}, {"member": "N", "r²SCAN": 4.0, "HSE06": 5.0, "DD-RSH-CAM": 5.0}, {"member": "F", "r²SCAN": 1.0, "HSE06": 1.0, "DD-RSH-CAM": 1.0}, {"member": "Cl", "r²SCAN": 1.0, "HSE06": 1.0, "DD-RSH-CAM": 1.0}, {"member": "As", "r²SCAN": 7.0}, {"member": "Br", "r²SCAN": 1.0}], "agreement": {"all methods": {"on_each_member's_sign": {"agree": 5, "disagree": 0}, "on_each_pair's_order": {"agree": 6, "disagree": 0, "too_close_to_tell": 4}}, "HSE06 against r²SCAN": {"on_each_member's_sign": {"agree": 5, "disagree": 0}, "on_each_pair's_order": {"agree": 6, "disagree": 0, "too_close_to_tell": 4}, "mean_difference": 0.2, "mean_absolute_difference_as_percent_of_the_mean_size": 8.3, "mean_absolute_difference_in_changes_between_members_as_percent_of_their_mean_size": 18.2}, "DD-RSH-CAM against r²SCAN": {"on_each_member's_sign": {"agree": 5, "disagree": 0}, "on_each_pair's_order": {"agree": 6, "disagree": 0, "too_close_to_tell": 4}, "mean_difference": 0.2, "mean_absolute_difference_as_percent_of_the_mean_size": 8.3, "mean_absolute_difference_in_changes_between_members_as_percent_of_their_mean_size": 18.2}}}, {"quantity": "the distance from the guest to its nearest atom at that charge, in Å", "methods_and_checks": ["It is VASP's, in the first supercell, after a search in PBEsol, and wasn't checked against measurement. Each functional relaxes from the last one's structure, and stops once it's predicted to gain under 8 meV more (16 in r²SCAN, after its first step), so distances may be a few hundredths of an Å off its own minimum, or still the last one's."], "members": [{"member": "H", "r²SCAN": 1.9}, {"member": "B"}, {"member": "N"}, {"member": "F", "r²SCAN": 2.04}, {"member": "Cl", "r²SCAN": 2.37}, {"member": "As"}, {"member": "Br", "r²SCAN": 2.47}]}]}